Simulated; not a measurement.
{"formula": "Li2CoF5", "space_group": "C2/c", "property": "magnetic ground state among collinear orders", "method": {"name": "r²SCAN+U (U = 2.3 eV on Co)", "program": "dft", "known_error": "On oxides and halides with a U in our tests, it told rightly whether a magnet has a net moment or is an antiferromagnet in 158 of 184, missed measured ordered moments by 0.3 μB on average, and gave an order to 10 of 11 that really have none. Its competing phases and elements may have used any of our builds. Put on one zero, their energies agreed within 0.13 meV per atom in nine of ten, but about one magnetic run in fifty ended in another state."}, "notes": ["The moments are spins alone, and a site's is that within a sphere whose radius is about 0.4 of its atom's shortest bond.", "A label such as F2 counts that element's sites, in the structure's order.", "In our tests on five chlorides and bromides, the gap in r²SCAN with a U was up to 1.5 eV too narrow. We have tested no fluoride, whose gap may be several eV too narrow."], "caution": "Some of these results are doubtful; see the notes after them.", "structure": {"cell": {"a": 9.872, "b": 5.053, "c": 7.062, "beta": 112.16}, "sites": [["Li", "8f", 0.1299, 0.483, 0.2244], ["Co", "4a", 0, 0, 0], ["F", "4e", 0, 0.8194, 0.25], ["F", "8f", 0.0831, 0.3281, 0.452], ["F", "8f", 0.1824, 0.14, 0.1445]], "relaxed_in": "r²SCAN+U (U = 2.3 eV on Co)", "starting_structure": "a guess, made by putting other elements into another crystal's structure, and relaxing or resizing it with learned potentials"}, "values": {"magnetic_order": "antiferromagnetic", "kind_of_order_is_decided_in_this_method": true, "net_moment_μB_per_formula_unit": 0.0, "site_moments_μB": {"Co": [3.11, -3.11], "F2": [0.09, -0.09], "F3": [0.15, -0.15]}, "list_of_orders": [{"order": "the ground state's order (spins opposed in all of the Co–Co pairs at 3.53 Å, none at 5.48 Å and all at 5.55 Å)", "energy_meV_per_magnetic_atom": -9.0}, {"order": "spins opposed in all of the Co–Co pairs at 3.53 Å, all at 5.48 Å and none at 5.55 Å", "energy_meV_per_magnetic_atom": -8.7}, {"order": "spins opposed in half of the Co–Co pairs at 3.53 Å, half at 5.48 Å and all at 5.55 Å", "energy_meV_per_magnetic_atom": -4.6}, {"order": "spins opposed in half of the Co–Co pairs at 3.53 Å, half at 5.48 Å and none at 5.55 Å", "energy_meV_per_magnetic_atom": -4.3}, {"order": "parallel spins", "energy_meV_per_magnetic_atom": 0}]}, "ground_state": {"method": "r²SCAN+U", "program": "dft", "energy_above_hull_meV_per_atom": 4}, "notes_on_the_results": {"notes": ["By their coarse meshes of k-points, the list's energies can be several meV off.", "Spins are opposed in all of the Co–Co pairs at 3.53 Å and in none at 5.05 Å. The spins form alternating (1 0 −1) layers, 3.3 Å apart.", "This is the lowest state found from 12 collinear starts. The list's distances and energies, per Co, are from rougher runs with fewer k-points, on one structure close to the final one. With the two compared states relaxed and with the full k-points, this state lies 8.6 meV per Co below parallel spins. The list leaves out further states, from −0.3 up.", "The electrons with a U may settle in several states, and this is the lowest that a search found in this cell."]}}